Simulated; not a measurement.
{"formula": "K2SnP2", "space_group": "Ibam", "property": "electric field gradients and quadrupole couplings", "method": {"name": "r²SCAN+rVV10", "program": "dft", "known_error": "In our tests on 74 crystals, 83 quadrupole couplings of various elements lay typically 10% from the measured ones, and within 25% four times in five, though small ones can be far off."}, "notes": ["The gradients are for atoms at rest. Vzz is the tensor's principal value of largest size. A coupling is the size of eQVzz/h, for the isotope's tabulated quadrupole moment Q (Stone, IAEA, INDC(NDS)-0833, 2021).", "Spin–orbit coupling is left out, which can move the gradients at and beside Sn. In our tests it moved some heavy elements' by next to nothing, and Bi's in Bi₂Se₃ by over half.", "The remaining notes are on the crystal's structure and ground state.", "The gap in r²SCAN+rVV10 is typically 20 to 30% too narrow, by our tests."], "caution": "Some of these results are doubtful; see the notes after them.", "structure": {"cell": {"a": 7.075, "b": 13.072, "c": 6.672}, "sites": [["K", "8j", 0.1538, 0.3537, 0], ["Sn", "4a", 0, 0, 0.25], ["P", "8j", 0.1885, 0.1044, 0]], "relaxed_in": "r²SCAN+rVV10", "starting_structure": "a calculated one, made by putting other elements into a structure from the Materials Project or the Crystallography Open Database and relaxing it with the learned potential PET-OMat"}, "values": {"sites": {"K": {"Vzz_1e21_V_per_m2": 2.28, "asymmetry": 0.89, "Vzz_axis": "along c", "isotope": "39K", "quadrupole_coupling_size_MHz": 3.33, "highest_NQR_line_MHz": 1.87}, "Sn": {"Vzz_1e21_V_per_m2": -1.59, "asymmetry": 0.46}, "P": {"Vzz_1e21_V_per_m2": -8.22, "asymmetry": 0.7}}}, "ground_state": {"method": "r²SCAN+rVV10", "program": "dft", "energy_above_hull_meV_per_atom": 37, "magnetic_order": "none"}, "notes_on_the_results": {"notes": ["Where the asymmetry is near 1, Vzz's sign and axis say little."]}, "run_times": {"this_property": ["r²SCAN+rVV10 single point with electric field gradients (10 atoms, 128 k-points): 32 s on 4 vCPUs (Intel Xeon)."]}}